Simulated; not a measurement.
{"formula": "AgInTe2", "space_group": "I-42d", "property": "relaxed structure and ground state", "method": {"name": "BLYP", "program": "dft", "in_general": "The crystal is relaxed with density functional theory in a plane-wave PAW code, using BLYP, a GGA functional, with spin. DFT starts from a learned potential's guess (PET-MAD or PET-OMat) where that lies near the starting structure, and from the starting structure too where the guess goes far. A few collinear magnetic orders are tried wherever a moment survives, and the relaxation keeps the starting symmetry unless such an order lowers it. All this is at 0 K, for perfectly ordered crystals, without zero-point energy, spin–orbit coupling, a Hubbard U or long-range dispersion forces."}, "values": {"volume_Å3_per_atom": 37.69, "density_g_per_cm3": 5.26, "formation_energy_eV_per_atom": -0.374, "band_gap_eV": 0.0, "magnetic_order": "none"}, "structure": {"cell": {"a": 6.732, "c": 13.305}, "sites": [["Ag", "4a", 0, 0, 0], ["In", "4b", 0, 0, 0.5], ["Te", "8d", 0.2472, 0.25, 0.125]], "relaxed_in": "BLYP", "starting_structure": "a measured one from the Crystallography Open Database", "before_relaxation": {"space_group": "I-42d", "cell": {"a": 6.467, "c": 12.633}, "sites": [["Ag", "4a", 0, 0, 0], ["In", "4b", 0, 0, 0.5], ["Te", "8d", 0.2618, 0.25, 0.125]]}}, "measured": ["Measured at an unlisted temperature: a = 6.467 Å and c = 12.633 Å (Kasiviswanathan et al., Journal of Materials Science Letters, 1986; COD 1509412). The relaxed volume is 14.1% larger. In the measured cell, the relaxed fractional coordinates put every atom within 0.10 Å of its measured place."], "notes_on_the_results": {"notes": ["Relaxed AgInTe₂: space group I-42d, 8 atoms in the primitive cell, 37.69 Å³ per atom, 5.26 g/cm³", "Neighbours: Ag has 4 Te at 2.89 Å [AgTe₄ tetrahedron]. In has 4 Te at 2.91 Å [InTe₄ tetrahedron]. Te has 2 Ag at 2.89 Å and 2 In at 2.91 Å.", "Formation energy: −0.374 eV per atom, from fcc Ag (space group Fm-3m), tetragonal In (space group I4/mmm) and trigonal Te (space group P3_121).", "Magnetism: no moments. No lower state came from starting with parallel spins.", "Band gap (BLYP): none, or under 0.05 eV, as the valence and conduction bands touch or nearly do. They are at most 0.01 eV apart, and the search goes no further. The density of states at the Fermi level, averaged over about 0.1 eV, is under 0.02 per eV per atom."]}, "run_times": {"this_calculation": ["BLYP single point, 4 runs (8 atoms): from 8 s (32 k-points, spin-polarised) to 28 s (147 k-points, spin-polarised, light settings) on 4 vCPUs (AMD EPYC), summing to 61 s.", "BLYP relaxation, 3 runs (8 atoms): from 33 s (147 k-points, 4 steps) to 49 s (288 k-points, 3 steps) on 4 vCPUs (AMD EPYC), summing to 2.0 min.", "BLYP single point with band energies, 3 runs (8 atoms, 147 k-points): from 11 s (bands at 11 k-points) to 33 s (bands at 90 k-points) on 4 vCPUs (AMD EPYC), summing to 58 s.", "BLYP single point with band energies (8 atoms, 147 k-points, bands at 308 k-points): 26 s on 16 vCPUs (AMD EPYC).", "Together these used 23 vCPU-minutes."]}}